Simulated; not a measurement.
{"formula": "MnSO4", "space_group": "Cmcm", "property": "infrared spectrum", "method": {"name": "r²SCAN+U (U = 1.7 eV on Mn), from the harmonic vibrations at Γ and the Born charges, with those charges from Berry phases, and with the electronic permittivity in HSE06", "program": "dft", "known_error": "In our tests of r²SCAN on 200 measured infrared and Raman lines of 41 crystals, half of the frequencies were within 1.6% and nine in ten within 7%, soft ones worst, but no intensity was compared with a measurement; none of those tests was on a magnet."}, "notes": ["In our tests HSE06's electronic permittivity was 5% below the measured one in MnO, and 7 to 25% below PBEsol+U's in four oxides.", "By symmetry, the optical modes are 5Ag + 4B1g + 2B2g + 4B3g, seen in Raman spectra alone; 5B1u + 6B2u + 4B3u, seen in infrared spectra alone; and 3Au, seen in neither.", "The lines are at their harmonic, transverse frequencies. Stability away from Γ wasn't calculated. Intensities are areas, averaged over directions and for a mole of the formula as it's written. A relative one has the largest as 100, and is null where symmetry forbids the line. Brackets give the direction of the field that is absorbed. Only the main shares of the kinetic energy are given. A line with no motion named may still stretch bonds.", "The remaining notes are on the crystal's structure and ground state.", "In our tests on oxides of divalent Mn or Ni, the gap in r²SCAN with a U was mostly too narrow, by up to 1.8 eV.", "r²SCAN+U can choose the wrong magnetic order, or give one to a crystal that really has none."], "caution": "The crystal's structure or ground state is in some doubt; see the notes after the results.", "structure": {"cell": {"a": 5.285, "b": 8.078, "c": 6.826}, "sites": [["Mn", "4a", 0, 0, 0], ["S", "4c", 0, 0.3536, 0.25], ["O", "8f", 0, 0.2544, 0.0709], ["O", "8g", 0.2302, 0.4622, 0.25]], "relaxed_in": "r²SCAN+U (U = 1.7 eV on Mn)", "starting_structure": "a measured one from the Crystallography Open Database"}, "values": {"infrared_active_lines": 15, "strongest_line_cm-1": 1010, "its_intensity_km_per_mol": 1199, "total_intensity_km_per_mol": 4019, "highest_polar_longitudinal_frequency_cm-1": 1257, "lines": [{"frequency_cm-1": 98, "symmetry": "B3u (∥ a)", "relative_intensity": 4, "raman_active": false, "kinetic_energy": "O 82%, Mn 16%", "motion": "turns SO₄ groups"}, {"frequency_cm-1": 102, "symmetry": "Au", "relative_intensity": null, "raman_active": false, "kinetic_energy": "Mn 87%"}, {"frequency_cm-1": 129, "symmetry": "B1u (∥ c)", "relative_intensity": 2, "raman_active": false, "kinetic_energy": "O 50%, Mn 48%"}, {"frequency_cm-1": 130, "symmetry": "B3g", "relative_intensity": null, "raman_active": true, "kinetic_energy": "O 73%, S 27%", "motion": "shifts SO₄ groups"}, {"frequency_cm-1": 142, "symmetry": "B1g", "relative_intensity": null, "raman_active": true, "kinetic_energy": "O 94%", "motion": "turns SO₄ groups"}, {"frequency_cm-1": 161, "symmetry": "B1u (∥ c)", "relative_intensity": 5, "raman_active": false, "kinetic_energy": "Mn 79%", "motion": "stretches Mn–O"}, {"frequency_cm-1": 174, "symmetry": "Ag", "relative_intensity": null, "raman_active": true, "kinetic_energy": "O 70%, S 30%", "motion": "shifts SO₄ groups"}, {"frequency_cm-1": 185, "symmetry": "B3u (∥ a)", "relative_intensity": 20, "raman_active": false, "kinetic_energy": "O 50%, Mn 46%", "motion": "stretches Mn–O"}, {"frequency_cm-1": 189, "symmetry": "Au", "relative_intensity": null, "raman_active": false, "kinetic_energy": "O 87%", "motion": "turns SO₄ groups"}, {"frequency_cm-1": 199, "symmetry": "B1g", "relative_intensity": null, "raman_active": true, "kinetic_energy": "O 76%, S 24%", "motion": "shifts SO₄ groups"}, {"frequency_cm-1": 220, "symmetry": "B2u (∥ b)", "relative_intensity": 10, "raman_active": false, "kinetic_energy": "Mn 84%"}, {"frequency_cm-1": 240, "symmetry": "B2g", "relative_intensity": null, "raman_active": true, "kinetic_energy": "O 100%", "motion": "turns SO₄ groups"}, {"frequency_cm-1": 279, "symmetry": "B2u (∥ b)", "relative_intensity": 8, "raman_active": false, "kinetic_energy": "Mn 76%, O 17%", "motion": "stretches Mn–O"}, {"frequency_cm-1": 293, "symmetry": "B1u (∥ c)", "relative_intensity": 10, "raman_active": false, "kinetic_energy": "O 63%, Mn 36%", "motion": "turns SO₄ groups"}, {"frequency_cm-1": 297, "symmetry": "B3g", "relative_intensity": null, "raman_active": true, "kinetic_energy": "O 88%", "motion": "turns SO₄ groups"}, {"frequency_cm-1": 438, "symmetry": "Ag", "relative_intensity": null, "raman_active": true, "kinetic_energy": "O 100%", "motion": "bends SO₄ groups"}, {"frequency_cm-1": 455, "symmetry": "B2u (∥ b)", "relative_intensity": 3, "raman_active": false, "kinetic_energy": "O 98%", "motion": "bends SO₄ groups"}, {"frequency_cm-1": 464, "symmetry": "Au", "relative_intensity": null, "raman_active": false, "kinetic_energy": "O 100%", "motion": "bends SO₄ groups"}, {"frequency_cm-1": 473, "symmetry": "B2g", "relative_intensity": null, "raman_active": true, "kinetic_energy": "O 100%", "motion": "bends SO₄ groups"}, {"frequency_cm-1": 587, "symmetry": "B3u (∥ a)", "relative_intensity": 3, "raman_active": false, "kinetic_energy": "O 71%, S 27%", "motion": "bends SO₄ groups"}, {"frequency_cm-1": 589, "symmetry": "B2u (∥ b)", "relative_intensity": 6, "raman_active": false, "kinetic_energy": "O 73%, S 26%", "motion": "bends SO₄ groups"}, {"frequency_cm-1": 591, "symmetry": "B1g", "relative_intensity": null, "raman_active": true, "kinetic_energy": "O 74%, S 26%", "motion": "bends SO₄ groups"}, {"frequency_cm-1": 593, "symmetry": "Ag", "relative_intensity": null, "raman_active": true, "kinetic_energy": "O 75%, S 25%", "motion": "bends SO₄ groups"}, {"frequency_cm-1": 647, "symmetry": "B1u (∥ c)", "relative_intensity": 11, "raman_active": false, "kinetic_energy": "O 75%, S 24%", "motion": "bends SO₄ groups"}, {"frequency_cm-1": 662, "symmetry": "B3g", "relative_intensity": null, "raman_active": true, "kinetic_energy": "O 83%, S 17%", "motion": "bends SO₄ groups"}, {"frequency_cm-1": 979, "symmetry": "B2u (∥ b)", "relative_intensity": 12, "raman_active": false, "kinetic_energy": "O 91%", "motion": "stretches S–O"}, {"frequency_cm-1": 984, "symmetry": "Ag", "relative_intensity": null, "raman_active": true, "kinetic_energy": "O 91%", "motion": "stretches S–O"}, {"frequency_cm-1": 996, "symmetry": "B1g", "relative_intensity": null, "raman_active": true, "kinetic_energy": "O 56%, S 44%", "motion": "stretches S–O antisymmetrically"}, {"frequency_cm-1": 1010, "symmetry": "B3u (∥ a)", "relative_intensity": 100, "raman_active": false, "kinetic_energy": "O 54%, S 46%", "motion": "stretches S–O antisymmetrically"}, {"frequency_cm-1": 1110, "symmetry": "Ag", "relative_intensity": null, "raman_active": true, "kinetic_energy": "O 64%, S 36%", "motion": "stretches S–O antisymmetrically"}, {"frequency_cm-1": 1117, "symmetry": "B2u (∥ b)", "relative_intensity": 74, "raman_active": false, "kinetic_energy": "O 65%, S 35%", "motion": "stretches S–O antisymmetrically"}, {"frequency_cm-1": 1168, "symmetry": "B1u (∥ c)", "relative_intensity": 66, "raman_active": false, "kinetic_energy": "O 58%, S 42%", "motion": "stretches S–O antisymmetrically"}, {"frequency_cm-1": 1239, "symmetry": "B3g", "relative_intensity": null, "raman_active": true, "kinetic_energy": "O 56%, S 44%", "motion": "stretches S–O antisymmetrically"}]}, "ground_state": {"method": "r²SCAN+U", "program": "dft", "energy_above_hull_meV_per_atom": 0, "magnetic_order": "antiferromagnetic"}, "notes_on_the_results": {"notes": ["The Born charges, as means over directions and each element's atoms, are 2.56 for Mn, 3.83 for S and −1.60 for O.", "The remaining notes are on the crystal's structure and ground state.", "In rougher runs, whose k-points may differ, another magnetic order has nearly the lowest one's energy, and a gap in r²SCAN+U that is about 0.6 eV narrower."]}, "run_times": {"this_property": ["r²SCAN+U finite-difference Γ-point phonons with their ground state (12 atoms, 60 k-points, spin-polarised): 2.8 min on 16 vCPUs (AMD EPYC).", "r²SCAN+U single point with Berry-phase polarisation, 6 runs (12 atoms, 100 k-points, spin-polarised): 37 to 58 s each on 4 vCPUs (AMD EPYC), summing to 5.2 min.", "r²SCAN+U single point with Berry-phase polarisation, 8 runs (12 atoms, 100 k-points, spin-polarised): 24 to 40 s each on 16 vCPUs (AMD EPYC), summing to 4.2 min.", "HSE06 single point (12 atoms, 3×3×3 k-mesh, spin-polarised): 15 s on 16 vCPUs (AMD EPYC).", "HSE06 DFPT permittivity and Born charges with their ground state (12 atoms, 3×3×3 k-mesh, spin-polarised): 4.2 min on 16 vCPUs (AMD EPYC).", "Together these used 3.4 vCPU-hours."]}}